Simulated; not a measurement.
{"formula": "(NH4)3Ta2(NH)3Cl7", "space_group": "Cmcm", "property": "refractive index and optical absorption", "method": {"name": "r²SCAN+rVV10 by independent particles, moved to HSE06's gap, without excitons, local fields, phonons or spin–orbit coupling", "program": "dft", "known_error": "In our tests on 54 crystals with direct gaps over 1.2 eV, it missed the refractive index measured below the gap by 3% on average, while Abbe numbers were about a quarter too high, and absorption near the edge was often only half the measured."}, "notes": ["Local fields would lower the index and the absorption most for light polarised perpendicular to its chains.", "The onsets share the error of HSE06's gap. We have no test on such crystals, and in our tests on other compounds of early transition metals HSE06 was usually wider than the measured gap, mostly an edge of absorption, by 0.4 to 1.0 eV.", "The remaining notes are on the crystal's structure and ground state.", "The gap in r²SCAN+rVV10 is typically 20 to 30% too narrow, by our tests."], "caution": "Some of these results are doubtful; see the notes after them.", "structure": {"cell": {"a": 10.813, "b": 19.012, "c": 7.758}, "sites": [["Ta", "4a", 0, 0, 0], ["Ta", "4c", 0, 0.1746, 0.25], ["N", "4c", 0, 0.5989, 0.25], ["N", "4c", 0, 0.9681, 0.25], ["N", "8f", 0, 0.1054, 0.0687], ["N", "8g", 0.2613, 0.8597, 0.25], ["H", "4c", 0, 0.9147, 0.25], ["H", "8f", 0, 0.1373, 0.5374], ["H", "8f", 0, 0.4331, 0.6439], ["H", "8g", 0.0775, 0.6299, 0.25], ["H", "8g", 0.2045, 0.9028, 0.25], ["H", "8g", 0.1473, 0.3805, 0.25], ["H", "16h", 0.2486, 0.1704, 0.6426], ["Cl", "4c", 0, 0.4387, 0.25], ["Cl", "8e", 0.224, 0, 0], ["Cl", "8f", 0, 0.2686, 0.0225], ["Cl", "8g", 0.2243, 0.1871, 0.25]], "relaxed_in": "r²SCAN+rVV10", "starting_structure": "a measured one from the Crystallography Open Database"}, "values": {"refractive_index_at_long_wavelengths": 1.91, "electronic_permittivity": 3.63, "refractive_index_at_589_nm": 1.99, "refractive_index_at_589_nm_by_polarisation": {"along a": 1.92, "along b": 2.0, "along c": 2.05}, "birefringence_at_long_wavelengths": 0.084, "birefringence_at_589_nm": 0.134, "abbe_number": 13, "onset_of_direct_absorption_at_1_per_μm_eV": 3.36, "onset_above_band_gap_eV": 0.04, "onset_of_direct_absorption_at_10_per_μm_eV": 3.73, "direct_absorption_at_589_nm_per_μm": 0, "efficiency_of_an_ideal_solar_cell_0.5_μm_thick_by_direct_absorption_percent": 1.9}, "ground_state": {"method": "r²SCAN+rVV10", "program": "dft", "energy_above_hull_meV_per_atom": 95, "magnetic_order": "none"}, "notes_on_the_results": {"notes": ["Every transition is moved up by 0.71 eV, which makes the least direct gap 3.35 eV, as in HSE06. The band gap in HSE06 is 3.33 eV, and without phonons nothing is absorbed between the two.", "The transition across r²SCAN+rVV10's least direct gap, at Γ, is weak: its Kane energy 2|p|²/m is 0.35 eV, as a mean over polarisations (0.00 along a, 0.00 along b and 1.0 along c). The first transition at that point whose mean Kane energy is 1 eV or more lies 0.37 eV higher.", "Some polarisation reaches 1 per μm at 3.35 eV, and at 3.50 eV all of them do, a spread of 0.15 eV. By axis, it is first reached at 3.50 eV along a, 3.48 eV along b and 3.35 eV along c.", "Up to 10 eV, the mean ε₂, smoothed by 0.1 eV, has peaks of 4.5 at 4.0 eV, 1.5 at 5.9 eV, 2.1 at 7.6 eV and 4.8 at 9.2 eV.", "Spin–orbit coupling, which is left out, narrows the least direct gap by 0.06 eV, and may move the onsets by as much.", "The remaining notes are on the crystal's structure and ground state.", "The crystal's relaxation moved far from the starting structure.", "Its volume ends 6% larger and its cell's a ends 6% longer than in the measured structure from which it began, which is beyond the usual error."]}, "run_times": {"this_property": ["HSE06 single point with band energies (60 atoms, 12 k-points, bands at 4 k-points): 42 s on 32 vCPUs (AMD EPYC).", "r²SCAN+rVV10 single point with independent-particle optics (60 atoms, 24 k-points, 12-point k-mesh for the optics, 313 bands, k·p interpolation between the k-points): 62 s on 16 vCPUs (AMD EPYC).", "r²SCAN+rVV10 single point with independent-particle optics (60 atoms, 24 k-points, 1 k-point for the optics, 112 empty bands): 32 s on 16 vCPUs (AMD EPYC).", "Together these used 47 vCPU-minutes."]}}